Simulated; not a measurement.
{"formula": "RuPtCuSi", "space_group": "F-43m", "property": "optical response and colour of a metal", "method": {"name": "r²SCAN", "program": "dft", "known_error": "In our tests on 21 metals, its reflectance near 633 nm missed the measured one by 4 percentage points in the median, but by 19 to 28 in copper, TiN and AuAl₂, and in an earlier test by 38 in VN."}, "notes": ["The spectrum is that of independent particles, without local fields or spin–orbit coupling. The free electrons' damping isn't calculated, but taken as 0.1 eV. The transitions between bands are smeared by 0.1 eV, and their lifetimes, which would smooth peaks and dips, are left out.", "A reflectance is a flat surface's at normal incidence, and the colour is that of its mirror reflection in daylight. They and ε are means over polarisations. The film is free-standing and has that mean ε, and the sunlight is AM1.5G. The sphere is far smaller than the wavelength, and a value for a range is a mean over photon energy. The dip is the lowest clear local minimum from 390 to 750 nm, and its place is only rough.", "r²SCAN puts the filled d bands of Cu too high, so any transitions from them begin too low, in a true metal by some tenths of an eV.", "The lowest plasmon is taken as the first energy at which ε₁ rises through zero with an ε₂ under 2, or under 5 if that zero is sharp. The strongest peak of energy loss can lie far higher. Over 8 eV ε₁ often grazes zero, so the plasmon can be many eV wide, and another zero could have counted. Its energy hasn't been tested against measurement."], "values": {"unscreened_plasma_energy_of_free_electrons_eV": 5.61, "lowest_plasmon_eV": 20.09, "interband_onset_eV": null, "reflectance_percent": {"450 nm": 52, "550 nm": 45, "633 nm": 51, "650 nm": 51}, "permittivity_at_633_nm": {"ε1": 0.23, "ε2": 17}, "dip_in_reflectance": {"wavelength_nm": 540, "reflectance_percent": 45}, "interband_ε2": {"0.5 eV": 15, "0.75 eV": 19, "1 eV": 19, "1.25 eV": 25, "1.5 eV": 27, "2 eV": 17, "3 eV": 11, "5 eV": 7.9}, "colour_CIELAB": {"L*": 75, "a*": 6, "b*": -1, "C*": 6}, "sunlight_absorbed_by_an_opaque_piece_percent": 44, "daylight_through_a_10_nm_film_percent": 29, "absorption_of_a_small_sphere_in_water_um2_per_um3": {"400 to 700 nm": 17, "700 to 1350 nm": 5.9}, "mean_interband_ε2_from_800_to_2500_nm": 21}, "structure": {"cell": {"a": 5.897}, "sites": [["Ru", "4a", 0, 0, 0], ["Pt", "4b", 0.5, 0.5, 0.5], ["Cu", "4c", 0.25, 0.25, 0.25], ["Si", "4d", 0.75, 0.75, 0.75]], "relaxed_in": "r²SCAN", "starting_structure": "a calculated one from the Alexandria database"}, "ground_state": {"method": "r²SCAN", "program": "dft", "energy_above_hull_meV_per_atom": 87, "magnetic_order": "none"}, "notes_on_the_results": {"notes": ["The mean ε₁ first rises through zero at 1.12 eV, but with an ε₂ of 25 that is too damped to count as a plasmon. The lowest zero that is sharp, or has little loss, is the plasmon at 20.09 eV.", "Up to 8 eV, the mean ε₂ of the transitions between bands has local peaks of 26 at 1.4 eV, 11 at 5.4 eV and 10 at 7.1 eV. It is already over 1 at 0.3 eV, the lowest energy that is looked at, so no onset is given. A clear window, in which it stays under 1 just above the plasmon, is looked for only where the plasmon lies under 5 eV.", "The absorption of a small sphere of it in water has no strong, clear peak between 0.5 and 5 eV, but rises to 40 μm² per μm³ by 5 eV. The sphere's plasmon needs ε₁ near −3.5 and a small ε₂."]}, "run_times": {"this_property": ["r²SCAN single point with independent-particle optics (4 atoms, 11×11×11 k-mesh, 56 bands, k·p interpolation between the k-points): 22 s on 4 vCPUs (AMD EPYC)."]}}